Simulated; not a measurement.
{"formula": "Ce2SiI2", "space_group": "P-3m1", "property": "altermagnetism and spin splitting", "method": {"name": "r²SCAN+rVV10", "program": "dft", "known_error": "Its classing of a given order agreed with a second analysis for all 137 antiferromagnets in our tests, so it is as sure as the calculated order and structure."}, "notes": ["These values belong to the calculated collinear order, which may well not be the real one, and another order would have others.", "The values leave out spin–orbit coupling.", "The remaining notes are on the crystal's structure and ground state.", "r²SCAN leaves the 4f electron of trivalent Ce at the Fermi level, which can make an insulator a metal. A partly filled 4f shell has several states in r²SCAN, and a calculation can end in one that is up to 0.1 eV per atom above the lowest.", "Without a U, r²SCAN+rVV10 can turn an insulating oxide or halide with moments into a metal.", "r²SCAN+rVV10 can give a metal moments that are too large, or that the real one lacks, and can choose the wrong order."], "caution": "The crystal's structure or ground state is in some doubt; see the notes after the results.", "structure": {"cell": {"a": 4.389, "c": 10.831}, "sites": [["Ce", "2d", "1/3", "2/3", 0.1525], ["Si", "1a", 0, 0, 0], ["I", "2d", "1/3", "2/3", 0.6579]], "relaxed_in": "r²SCAN+rVV10", "starting_structure": "a calculated one, made by putting other elements into a structure from the Materials Project or the Crystallography Open Database and relaxing it with the learned potential PET-OMat"}, "values": {"is_altermagnet": false, "largest_spin_moment_within_a_sphere_μB": 0.98}, "ground_state": {"method": "r²SCAN+rVV10", "program": "dft", "energy_above_hull_meV_per_atom": 13, "magnetic_order": "antiferromagnetic", "kind_of_order_is_decided_in_this_method": false}, "notes_on_the_results": {"notes": ["In the calculated order, spins are parallel out to 7.60 Å, and opposed in all of the Ce–Ce pairs at 7.94 Å and in none at 8.78 Å. The real crystal's pattern can be another.", "It isn't an altermagnet, since a translation takes one spin's atoms to the other's, which makes the two spins' bands the same at every k-point. None of the orders that were searched is one.", "The remaining notes are on the crystal's structure and ground state.", "The magnetic order is undecided, since the states that were compared may fill their orbitals differently.", "Spin–orbit coupling takes the ground state's density of states at the Fermi level from 0.36 to 0.50 per eV per atom."]}}